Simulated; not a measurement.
{"formula": "Li2La2Rh4B", "space_group": "I4/mmm", "property": "plasma frequency and Fermi velocity", "method": {"name": "r²SCAN", "program": "The DFT code and BoltzTraP2 26.3.1", "known_error": "In our tests on 28 metals, its plasma frequencies missed the measured ones by 13% in the median and were mostly too high, most of all in the magnets Fe and FeSn, at 1.7 and 2.6 times the measured."}, "notes": ["BoltzTraP2 interpolated the bands from 126 irreducible k-points. The sums over the Fermi surface are at 300 K, without spin–orbit coupling. The plasma frequency is Drude's, unscreened. All electrons are taken to have one mean free path λ, which isn't calculated. Correlations that make electrons heavier are left out."], "structure": {"cell": {"a": 6.077, "c": 8.065}, "sites": [["Li", "4e", 0, 0, 0.2978], ["La", "4d", 0, 0.5, 0.25], ["Rh", "8h", 0.2421, 0.2421, 0], ["B", "2a", 0, 0, 0]], "relaxed_in": "r²SCAN", "starting_structure": "a calculated one from the Alexandria database"}, "values": {"plasma_frequency_eV": 3.95, "rms_fermi_velocity_1e5_m_per_s": 6.82, "resistivity_times_mean_free_path_1e-16_ohm_m2": 22.5, "lowest_plasma_frequency_eV": 3.37, "highest_plasma_frequency_eV": 4.21, "resistivity_times_mean_free_path_along_best_axis_1e-16_ohm_m2": 20.0, "resistivity_times_mean_free_path_along_worst_axis_1e-16_ohm_m2": 30.0}, "ground_state": {"method": "r²SCAN", "program": "dft", "energy_above_hull_meV_per_atom": 0, "magnetic_order": "none"}, "notes_on_the_results": {"notes": ["The plasma frequency is 4.21 eV in the ab plane and 3.37 along c, with a root mean square of 3.95. On their own k-mesh, these sums have 0.21 states per eV and atom at the Fermi level.", "The resistivity times λ is 20.0 × 10⁻¹⁶ Ω m² in the ab plane and 30.0 along c, with a harmonic mean of 22.5."]}, "run_times": {"this_property": ["r²SCAN single point with band energies, 2 runs (9 atoms, 7×7×7 k-mesh): 20 s (bands at 59 k-points) and 26 s (bands at 126 k-points) on 4 vCPUs (Intel Xeon).", "r²SCAN single point with band energies (9 atoms, 7×7×7 k-mesh, bands at 320 k-points): 16 s on 16 vCPUs (Intel Xeon).", "BoltzTraP2, band interpolation and Boltzmann transport, 2 runs (9 atoms, 6 bands): 6 s (59 irreducible k-points) and 6 s (126 irreducible k-points) on 4 vCPUs (AMD EPYC).", "Together these used 8.1 vCPU-minutes."]}}